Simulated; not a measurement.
{"formula": "NaLa(SeO3)2", "space_group": "P2_1/c", "property": "effective masses", "method": {"name": "r²SCAN without spin–orbit coupling or phonons, as the bare bands' conductivity masses, averaged over each edge's carriers at 300 K", "program": "The DFT code and BoltzTraP2 26.3.1", "known_error": "In our tests against HSE06 with spin–orbit coupling, r²SCAN's mean masses were 8% off for the electrons of 12 semiconductors and 13% off for the holes of nine, which were mostly too light."}, "notes": ["A carrier's mass is the harmonic mean over directions.", "The distance to the next band is the least at one k-point, among the states within 0.1 eV of the edge.", "Coordinates of k are in the reciprocal axes of the conventional cell.", "The remaining notes are on the crystal's structure and ground state.", "The gap in r²SCAN is typically 20 to 30% too narrow, by our tests."], "caution": "Some of these results are doubtful; see the notes after them.", "structure": {"cell": {"a": 6.683, "b": 6.773, "c": 13.619, "beta": 107.32}, "sites": [["Na", "4e", 0.0791, 0.1715, 0.3831], ["La", "4e", 0.4934, 0.6182, 0.836], ["Se", "4e", 0.0336, 0.1657, 0.1389], ["Se", "4e", 0.3765, 0.6476, 0.5688], ["O", "4e", 0.1241, 0.6612, 0.8332], ["O", "4e", 0.135, 0.2092, 0.5568], ["O", "4e", 0.2486, 0.1751, 0.2449], ["O", "4e", 0.3034, 0.7188, 0.1605], ["O", "4e", 0.4553, 0.515, 0.3544], ["O", "4e", 0.4678, 0.1829, 0.464]], "relaxed_in": "r²SCAN", "starting_structure": "a measured one from the Crystallography Open Database"}, "values": {"electron_mass_mₑ": 1.7, "electron_masses_by_direction_mₑ": {"along b": 1.2, "at 4° from c": 1.6, "at 4° from the normal to the bc plane": 3.6}, "electron_density_of_states_mass_mₑ": 1.9, "effective_density_of_conduction_states_at_300_K_per_cm3": 6.4e+19, "conduction_bottom_at": "Γ", "distance_to_the_next_conduction_band_eV": 0.09, "hole_mass_mₑ": 2.6, "hole_masses_by_direction_mₑ": {"at 22° from [101]": 1.2, "along b": 4.0, "at 17° from [10−1]": 33}, "hole_density_of_states_mass_mₑ": 5.3, "effective_density_of_valence_states_at_300_K_per_cm3": 3e+20, "valence_top_at": "near k = (0.25, 0, −0.6)", "distance_to_the_next_valence_band_eV": 0.03}, "ground_state": {"method": "r²SCAN", "program": "dft", "energy_above_hull_meV_per_atom": 0, "magnetic_order": "none"}, "notes_on_the_results": {"notes": ["HSE06 puts the valence top at zone-boundary point k = (0.5, 0, 0), so the holes' masses may differ from these."]}, "run_times": {"this_property": ["r²SCAN single point with band energies, 7 runs (40 atoms, 24 k-points): from 11 s (bands at 1 k-point) to 1.9 min (bands at 320 k-points) on 16 vCPUs (AMD EPYC), summing to 7.3 min.", "BoltzTraP2, band interpolation and Boltzmann transport (40 atoms, 9 bands, 584 irreducible k-points): 16 s on 4 vCPUs (AMD EPYC).", "Together these used 2.0 vCPU-hours."]}}